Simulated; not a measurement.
{"property": "adsorption energy", "adsorbate": "CO", "adsorbate_name": "carbon monoxide", "adsorbate_formula": "CO", "surface": "bare W(110)", "series": ["Adsorption of light diatomic gases on bare W(110), changing the molecule", "Adsorption of CO on the close-packed faces of bare metals, changing the metal", "Adsorption of CO on the metals, nitrides and oxides that meet in selective deposition, changing the surface"], "definition": "The energy of the slab with one adsorbate, less those of the relaxed clean slab and the free adsorbate, so that a negative one means binding. It has no zero-point, thermal or spin–orbit term.", "method": "Plane-wave PAW DFT, with a dipole correction and Gaussian smearing of 0.2 eV, extrapolated to none. r²SCAN+rVV10 relaxed the slabs at a cutoff of 570 eV with a Γ-centred 3×3 mesh. rev-vdW-DF2, vdW-DF2 and RPBE each relaxed the lowest structure and its references again, with no search of its own (so a looser form may be lower in it) and with the slab scaled to its own lattice, at 510 eV (570 for vdW-DF2). The free adsorbate is in a box, at Γ with 0.01 eV of smearing. The DFT code's cutoffs are the middle of a smooth edge, and its single points have its search for lower electronic states. The slab's runs have no spin.", "slab": "The slab was cut from the bulk crystal, with 4 atomic layers. The lowest 2 are held at the bulk's places. Its cell has 64 W, and one adsorbate on one side, which is 0.88 per nm².", "search": "The learned potential PET-MAD with D3 and another learned potential proposed poses from 208 starts and 24 further moves. DFT took a few steps in 10 trials, and went on to relax 4. The search was for the whole molecule, and didn't look for its reactions, whose products may lie much lower. Starts were put in contact, so a barrier may lie between the gas and a structure here.", "known_errors": "Against 21 measured energies of atoms, CH₃, CO and NO on late transition metals, most at a higher coverage than ours, r²SCAN+rVV10 failed our check. It missed them by 0.55 eV on average (23% of their mean), always binding too strongly, and changes between like cases by 0.14 eV (38%). The other methods' errors in the energies were 20% in rev-vdW-DF2, 8% in vdW-DF2 and 8% in RPBE. For CO and NO alone r²SCAN+rVV10's error was 51%, and it put CO on another site on 4 of 5 metals where it is measured on top. Against the RPA on its own structures, on Cu, Ru, Mo and TiN, r²SCAN+rVV10 bound molecules more strongly by 0.42 eV on average (44%, in 38 cases), and atoms and radicals by 0.45 eV (12%, in 17). rev-vdW-DF2 did so by 21% and 13%. In 70 random cases, two searches that were at least as thorough as this one differed by over 0.05 eV in five (by up to 1.2 eV, or about 50%), and in a sixth only one of them found a minimum with the molecule whole. So a lower structure is missed in a few per cent or more. In 25 cases, 1.3 to 2 times the area moved the energy by 0.02 eV on average (1%), and 0.19 at most. On ten metallic faces two more held layers moved CO's and O's energies by 0.06 eV on average (2%), and by 0.13 at most.", "adsorption_energy_eV": {"r²SCAN+rVV10": -2.31, "rev-vdW-DF2": -2.05, "vdW-DF2": -1.28, "RPBE": -1.57}, "agreement": "The 4 functionals agree on the sign. They span 1.03 eV, or 45% of r²SCAN+rVV10's value.", "log10_of_the_desorption_rate_per_s": {"about": "Only an estimate, which takes the binding energy for the barrier. Its prefactor of 1e15 per second is assumed, and could be off by two or three powers of ten. Each 0.1 eV of error in the energy is about another, and r²SCAN+rVV10 mostly binds too strongly, so the true rate is probably higher, and may lie outside the range. A reaction may come first.", "150 °C": {"r²SCAN+rVV10": -13, "range_over_the_functionals": [-13, 0]}, "300 °C": {"r²SCAN+rVV10": -5, "range_over_the_functionals": [-5, 4]}}, "in_r²SCAN+rVV10": {"geometry": {"about": "A bond here is a distance within 0.4 Å of the sum of two covalent radii, or 0.3 Å with H.", "binding": "Its C is bonded to 4 W of the surface; its O is bonded to 1 W of the surface.", "bonds_to_the_surface": {"adsorbate C to surface W": {"ang": [1.99, 2.21, 2.7, 2.7], "bond_index_ICOBI": [0.94, 0.41, 0.18, 0.18]}, "adsorbate O to surface W": {"ang": [2.2], "bond_index_ICOBI": [0.36]}}, "height_of_its_lowest_C_over_the_outermost_W_ang": 1.44, "its_most_changed_bonds_free_and_adsorbed_ang": {"C–O": [[1.126, 1.258]]}, "largest_move_in_the_slab_but_for_H_ang": {"W": 0.09}, "shortest_distance_to_its_periodic_images_ang": 10.41}, "parts_of_the_energy_eV": {"straining_the_slab": 0.17, "straining_the_adsorbate": 0.78, "joining_the_two_in_those_shapes": -3.26}, "rVV10's_term_within_the_whole_eV": -0.19, "bader_charges_e": {"net_on_the_adsorbate's_atoms": -1.13, "at_its_closest_bonds_before_and_after": {"adsorbate O": [-1.21, -1.16], "adsorbate C": [1.21, 0.03], "surface W": [-0.06, 0.34]}}, "dipole_of_the_free_adsorbate_debye": 0.18, "work_function_clean_and_covered_eV": [4.99, 5.11], "d_band_centre_of_the_clean_site_from_the_fermi_level_eV": {"W": 0.0}, "vibrations": {"about": "Harmonic and unscaled. The slab is fixed. Modes against the surface are rough, and those under 100 cm⁻¹ aren't listed.", "free_per_cm": [2196], "adsorbed_per_cm": [1425, 500, 422, 335, 227], "change_of_zero_point_energy_on_adsorption_eV": 0.05}, "other_relaxed_structures": [{"binding": "Its C is bonded to 3 W of the surface; its O is bonded to 2 W of the surface.", "closest_bonds": ["adsorbate C to surface W, 1.96 Å", "adsorbate C to surface W, 2.28 Å"], "energy_from_the_same_zero_eV": -2.27}, {"binding": "Its C is bonded to 3 W of the surface, in a hollow with no atom of the next layer beneath it.", "closest_bonds": ["adsorbate C to surface W, 2.02 Å", "adsorbate C to surface W, 2.71 Å"], "energy_from_the_same_zero_eV": -2.09}], "structure": {"about": "In Å, from the slab's nearest atom, with z along the outward normal.", "cell_ang": [[10.951, 0.0, 0.0], [-3.65, 10.325, 0.0], [0.0, 0.0, 24.0]], "adsorbate": ["C -0.82 -1.16 1.38", "O -1.42 -2.01 2.10"], "nearest_atoms_of_the_slab": ["W 0.00 0.00 0.00", "W -1.83 -2.59 0.02", "W -2.75 0.06 -0.06", "W 0.97 -2.57 -0.06", "W -0.90 -1.27 -2.24", "W -0.90 -5.15 -0.08", "W -4.55 -2.56 -0.08", "W -0.91 2.61 -0.07", "W 2.76 0.01 -0.07", "W -3.64 -5.15 -0.08"]}}, "as_the_other_functionals_relaxed_it": {"rev-vdW-DF2": {"lattice_longer_by_percent": 0.3, "bond_from_its_C_to_W_ang": 2.0}, "vdW-DF2": {"lattice_longer_by_percent": 2.7, "binding": "Its C is bonded to 2 W of the surface; its O is bonded to 1 W of the surface.", "bond_from_its_C_to_W_ang": 2.03}, "RPBE": {"lattice_longer_by_percent": 1.1, "bond_from_its_C_to_W_ang": 2.01}}, "orbital_levels_from_the_vacuum_eV": {"about": "An empty level within 1.2 eV of the vacuum is left out.", "r²SCAN+rVV10": {"free_adsorbate": {"highest_filled": -9.43, "lowest_empty": -1.61}}}, "runs_below": "They are those on the slab with its adsorbate, and any that ran out of memory. The references' had like inputs, and are left out with their warnings. The first steps were stopped after six on purpose, which the DFT code can call a failure.", "run_times": ["relaxations with a learned potential, and not DFT (66 atoms): 16 s on one shared H100.", "search for poses with the learned potential PET-MAD-S 1.6.0 and D3 (66 atoms): 333 s on 16 vCPUs (AMD EPYC).", "r²SCAN+rVV10 first steps from several poses in the DFT code, 3 runs (66 atoms): 1,006 to 1,534 s each on 8 vCPUs (AMD EPYC).", "r²SCAN+rVV10 relaxation (66 atoms): 473 s on 8 vCPUs (AMD EPYC).", "r²SCAN+rVV10 forces at displaced structures, for vibrations, in the DFT code (66 atoms): 2,032 s on 8 vCPUs (AMD EPYC).", "r²SCAN+rVV10 single point, 3 runs (66 atoms): 390 to 906 s each on 8 vCPUs (AMD EPYC, Intel Xeon).", "rev-vdW-DF2 relaxation (66 atoms): 221 s on 8 vCPUs (AMD EPYC).", "rev-vdW-DF2 single point (66 atoms): 119 s on 8 vCPUs (AMD EPYC).", "vdW-DF2 relaxation (66 atoms): 521 s on 8 vCPUs (AMD EPYC).", "vdW-DF2 single point (66 atoms): 169 s on 8 vCPUs (AMD EPYC).", "RPBE relaxation (66 atoms): 274 s on 8 vCPUs (AMD EPYC).", "RPBE single point (66 atoms): 99 s on 8 vCPUs (AMD EPYC)."]}